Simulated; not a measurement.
{"formula": "Y4CoIn3", "space_group": "P4/mmm", "property": "plasma frequency and Fermi velocity", "method": {"name": "r²SCAN", "program": "The DFT code and BoltzTraP2 26.3.1", "known_error": "In our tests on 28 metals, its plasma frequencies missed the measured ones by 13% in the median and were mostly too high, most of all in the magnets Fe and FeSn, at 1.7 and 2.6 times the measured."}, "notes": ["BoltzTraP2 interpolated the bands from 266 irreducible k-points. The sums over the Fermi surface are at 300 K, without spin–orbit coupling. The plasma frequency is Drude's, unscreened. All electrons are taken to have one mean free path λ, which isn't calculated. Correlations that make electrons heavier are left out.", "These are the figures of the magnetic order that is given, and can change much with that order.", "The remaining notes are on the crystal's structure and ground state.", "r²SCAN puts the magnetic metals Cr, Fe and Co too low in energy beside many of their compounds, so one that has been made can seem unstable, most of all where that element is among its competing phases.", "r²SCAN can give a metal moments that are too large, or that the real one lacks, and can choose the wrong order."], "structure": {"cell": {"a": 3.519, "c": 16.035}, "sites": [["Y", "2g", 0, 0, 0.1016], ["Y", "2g", 0, 0, 0.3663], ["Co", "1c", 0.5, 0.5, 0], ["In", "1d", 0.5, 0.5, 0.5], ["In", "2h", 0.5, 0.5, 0.2342]], "relaxed_in": "r²SCAN", "starting_structure": "a calculated one from the Alexandria database"}, "values": {"plasma_frequency_eV": 3.45, "rms_fermi_velocity_1e5_m_per_s": 5.64, "resistivity_times_mean_free_path_1e-16_ohm_m2": 25.8, "lowest_plasma_frequency_eV": 1.74, "highest_plasma_frequency_eV": 4.05, "resistivity_times_mean_free_path_along_best_axis_1e-16_ohm_m2": 19.4, "resistivity_times_mean_free_path_along_worst_axis_1e-16_ohm_m2": 74.8, "spin_polarisation_of_current_percent": 29}, "ground_state": {"method": "r²SCAN", "program": "dft", "energy_above_hull_meV_per_atom": 16, "magnetic_order": "ferromagnetic"}, "notes_on_the_results": {"notes": ["The plasma frequency is 4.05 eV in the ab plane and 1.74 along c, with a root mean square of 3.45.", "The resistivity times λ is 19.4 × 10⁻¹⁶ Ω m² in the ab plane and 74.8 along c, with a harmonic mean of 25.8.", "The mean plasma frequency is 2.77 eV for the majority spin and 2.06 eV for the minority spin, which add in squares. In these sums the two spins have 0.18 and 0.17 states per eV and atom, with root-mean-square velocities of 6.32 and 4.82 × 10⁵ m/s. With one relaxation time, the current's spin polarisation is 29%, in favour of the majority spin."]}, "run_times": {"this_property": ["r²SCAN single point with band energies, 5 runs (8 atoms, 484 k-points, spin-polarised): from 18 s (bands at 56 k-points) to 29 s (bands at 320 k-points) on 16 vCPUs (AMD EPYC), summing to 1.9 min.", "BoltzTraP2, band interpolation and Boltzmann transport, 3 runs (8 atoms): from 9 s (13 bands, 56 irreducible k-points) to 10 s (14 bands, 266 irreducible k-points) on 4 vCPUs (AMD EPYC), summing to 29 s.", "Together these used 32 vCPU-minutes."]}}